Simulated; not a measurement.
{"formula": "SrPbBr4", "space_group": "C2/m", "property": "refractive index and optical absorption", "method": {"name": "r²SCAN+rVV10 by independent particles, moved to HSE06's gap, without excitons, local fields, phonons or spin–orbit coupling", "program": "dft", "known_error": "In our tests on 54 crystals with direct gaps over 1.2 eV, it missed the refractive index measured below the gap by 3% on average, while Abbe numbers were about a quarter too high, and absorption near the edge was often only half the measured."}, "notes": ["Local fields would lower the index and the absorption most for light polarised perpendicular to its layers. In our tests on four layered semiconductors, that index less the one within the layers was 0.2 to 0.6 too high, so a large birefringence may be half the real one, and a small one many times too small or of the wrong sign. If p, d or f levels of Pb form a band edge, spin–orbit coupling mixes them, which can shrink the spread between polarisations.", "The onsets share the error of HSE06's gap. In our tests on ten halides of Tl or Pb, HSE06 without spin–orbit coupling missed the measured gap by 0.3 eV on average, either way.", "In our tests on five halides of Tl or Pb, HSE06's gap with the coupling was 0.4 to 1.0 eV narrower than the measured one.", "Coordinates of k are in the reciprocal axes of the conventional cell.", "The remaining notes are on the crystal's structure and ground state.", "Without spin–orbit coupling, the gap in r²SCAN+rVV10 of a halide of Tl or Pb is typically about 10% too narrow.", "With spin–orbit coupling a gap in r²SCAN+rVV10 is usually too narrow, so it needn't be nearer the real one than the gap without."], "caution": "Some of these results are doubtful; see the notes after them.", "structure": {"cell": {"a": 14.62, "b": 4.475, "c": 7.766, "beta": 122.17}, "sites": [["Sr", "2a", 0, 0, 0], ["Pb", "2d", 0, 0.5, 0.5], ["Br", "4i", 0.1307, 0, 0.4646], ["Br", "4i", 0.371, 0, 0.0388]], "relaxed_in": "r²SCAN+rVV10", "starting_structure": "a calculated one from the Alexandria database"}, "values": {"refractive_index_at_long_wavelengths": 1.96, "electronic_permittivity": 3.86, "refractive_index_at_589_nm": 2.03, "refractive_index_at_589_nm_by_polarisation": {"perpendicular to the bc plane": 1.97, "along c": 2.06, "along b": 2.06}, "birefringence_at_long_wavelengths": 0.079, "birefringence_at_589_nm": 0.09, "abbe_number": 20, "onset_of_direct_absorption_at_1_per_μm_eV": 4.09, "onset_above_band_gap_eV": 0.17, "onset_of_direct_absorption_at_10_per_μm_eV": 4.8, "direct_absorption_at_589_nm_per_μm": 0, "efficiency_of_an_ideal_solar_cell_0.5_μm_thick_by_direct_absorption_percent": 0.0}, "ground_state": {"method": "r²SCAN+rVV10", "program": "dft", "energy_above_hull_meV_per_atom": 50, "magnetic_order": "none"}, "notes_on_the_results": {"notes": ["Every transition is moved up by 0.49 eV, which makes the least direct gap 4.03 eV, as in HSE06. The band gap in HSE06 is 3.92 eV, and without phonons nothing is absorbed between the two.", "The transition across r²SCAN+rVV10's least direct gap, at the zone-boundary point k = (1, 0, −0.5), is allowed: its Kane energy 2|p|²/m is 1.51 eV, as a mean over polarisations.", "Some polarisation reaches 1 per μm at 4.04 eV, and at 4.54 eV all of them do, a spread of 0.50 eV. The first polarisation lies at 26° from a and the last perpendicular to the ab plane, 66° apart.", "Up to 11 eV, the mean ε₂, smoothed by 0.1 eV, has peaks of 7.1 at 5.6 eV, 6.9 at 6.1 eV and 4.3 at 9.7 eV.", "Spin–orbit coupling, which is left out, narrows the least direct gap by 0.55 eV, and may move the onsets by as much."]}, "run_times": {"this_property": ["HSE06 single point with band energies (6 atoms, 36 k-points, bands at 4 k-points): 9 s on 16 vCPUs (AMD EPYC).", "r²SCAN+rVV10 single point with independent-particle optics (6 atoms, 80 k-points, 20-point k-mesh for the optics, 69 bands, k·p interpolation between the k-points): 43 s on 4 vCPUs (AMD EPYC).", "r²SCAN+rVV10 single point with independent-particle optics (6 atoms, 80 k-points, 1 k-point for the optics, 23 empty bands): 20 s on 4 vCPUs (AMD EPYC).", "Together these used 6.6 vCPU-minutes."]}}